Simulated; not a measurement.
{"formula": "Mg6AgIn5", "space_group": "Cmmm", "property": "electric field gradients and quadrupole couplings", "method": {"name": "r²SCAN", "program": "dft", "known_error": "In our tests on 74 crystals, 83 quadrupole couplings of various elements lay typically 10% from the measured ones, and within 25% four times in five, though small ones can be far off."}, "notes": ["The gradients are for atoms at rest. Vzz is the tensor's principal value of largest size. A coupling is the size of eQVzz/h, for the isotope's tabulated quadrupole moment Q (Stone, IAEA, INDC(NDS)-0833, 2021). A site's number counts its element's sites in the structure's order.", "Spin–orbit coupling is left out, which can move the gradients at and beside In. In our tests it moved some heavy elements' by next to nothing, and Bi's in Bi₂Se₃ by over half."], "caution": "Some of these results are doubtful; see the notes after them.", "values": {"sites": {"Mg1": {"Vzz_1e21_V_per_m2": 0.12, "asymmetry": 0.72, "isotope": "25Mg", "quadrupole_coupling_size_MHz": 0.57, "highest_NQR_line_MHz": 0.158}, "Mg2": {"Vzz_1e21_V_per_m2": 0.21, "asymmetry": 0.39, "isotope": "25Mg", "quadrupole_coupling_size_MHz": 1.03, "highest_NQR_line_MHz": 0.301}, "Ag": {"Vzz_1e21_V_per_m2": 1.3, "asymmetry": 0.72}, "In1": {"Vzz_1e21_V_per_m2": -3.39, "asymmetry": 0.06, "Vzz_axis": "along c", "isotope": "115In", "quadrupole_coupling_size_MHz": 63.4, "highest_NQR_line_MHz": 10.6}, "In2": {"Vzz_1e21_V_per_m2": -4.8, "asymmetry": 0.38, "Vzz_axis": "along c", "isotope": "115In", "quadrupole_coupling_size_MHz": 89.5, "highest_NQR_line_MHz": 14.7}, "In3": {"Vzz_1e21_V_per_m2": -3.44, "asymmetry": 0.02, "Vzz_axis": "along c", "isotope": "115In", "quadrupole_coupling_size_MHz": 64.2, "highest_NQR_line_MHz": 10.7}}}, "structure": {"cell": {"a": 4.484, "b": 13.483, "c": 8.678}, "sites": [["Mg", "4k", 0, 0, 0.2416], ["Mg", "8n", 0, 0.3355, 0.2405], ["Ag", "2b", 0.5, 0, 0], ["In", "2c", 0.5, 0, 0.5], ["In", "4i", 0, 0.1607, 0], ["In", "4j", 0, 0.1677, 0.5]], "relaxed_in": "r²SCAN", "starting_structure": "a calculated one from the Alexandria database"}, "ground_state": {"method": "r²SCAN", "program": "dft", "energy_above_hull_meV_per_atom": 14, "magnetic_order": "none"}, "notes_on_the_results": {"notes": ["At In2, a coarser mesh of k-points changes the gradient by 7%.", "By Löwdin's projections, In1's p orbital along the axis of Vzz holds 1.18 electrons, and the two across it 0.83 each on average; In2's p orbital along the axis of Vzz holds 1.17 electrons, and the two across it 0.96 each on average; In3's p orbital along the axis of Vzz holds 1.13 electrons, and the two across it 0.82 each on average. These counts move charge from anions to cations, so they compare only between sites with like neighbours, and to about 0.03 electron. In our tests such counts followed large changes of a gradient, but not always those of about 10%.", "At Mg1, Mg2 and Ag, a coarser mesh of k-points may change the gradient by up to a quarter, or by 0.04 × 10²¹ V/m² where it is small."]}, "run_times": {"this_property": ["r²SCAN single point with electric field gradients (12 atoms, 750 k-points): 18 s on 16 vCPUs (AMD EPYC).", "r²SCAN single point with electric field gradients (12 atoms, 324 k-points): 29 s on 4 vCPUs (AMD EPYC).", "r²SCAN single point (12 atoms, 324 k-points): 45 s on 4 vCPUs (AMD EPYC).", "Together these used 9.7 vCPU-minutes."]}}